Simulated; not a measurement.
{"formula": "Mg2SiO4", "space_group": "Cmc2_1", "property": "point defect", "of": {"defect": "Si vacancy"}, "method": {"name": "r²SCAN supercell at one k-point, searched from several starting structures in PBEsol, corrected for its size, and set against HSE06's band edges", "program": "VASP 6.6.1, with our DFT code for the band edges and the permittivity, and pydefect 0.10.1 for the correction"}, "notes": ["Charges from +4 to −4 were calculated, in a supercell of 112 atoms whose images lie 10.9 Å apart. There, at one mean-value k-point, away from Γ, VASP relaxed 78 defect structures with PBEsol, and then, with r²SCAN, the best at each charge that the defect held. A relaxation stops, often at its first step in the second functional, once it is predicted to gain under 4 meV more in the first or 8 meV in the second, and that gain is counted. One that runs out of steps may have up to 50 meV left. The size correction (after Kumagai and Oba) uses a static permittivity of 10.6 to 18.4 by axis.", "Each charge's spin was chosen at a k-point that splits degenerate levels, and in PBEsol unless another came close there, so a higher one may be the true one. Only the nearest neighbours are listed, so longer bonds may be left out.", "The remaining notes are on the crystal's structure and ground state.", "The gap in r²SCAN is typically 20 to 30% too narrow, by our tests."], "caution": "Some of these results are doubtful; see the notes after them.", "structure": {"cell": {"a": 2.765, "b": 9.376, "c": 9.366}, "sites": [["Mg", "4a", 0, 0.1091, 0], ["Mg", "4a", 0, 0.3613, 0.169], ["Si", "4a", 0, 0.373, 0.8143], ["O", "4a", 0, 0.0061, 0.253], ["O", "4a", 0, 0.2477, 0.361], ["O", "4a", 0, 0.2946, 0.642], ["O", "4a", 0, 0.4548, 0.9776]], "relaxed_in": "r²SCAN", "starting_structure": "a calculated one from the Materials Project"}, "values": {"stable_charges": null, "transition_levels": null}, "ground_state": {"method": "r²SCAN", "program": "our DFT code", "energy_above_hull_meV_per_atom": 208, "magnetic_order": "none"}, "notes_on_the_results": {"notes": ["The band edges are HSE06's, by our DFT code, 6.7 eV apart. Aligned by the mean electrostatic potential, HSE06's valence-band top lies 0.91 eV below r²SCAN's, and its conduction-band bottom 0.12 eV above r²SCAN's, whose gap is 5.71 eV with the supercell's settings. Unless it is said below, a deep level stays put while those edges move, so its depth changes by that edge's shift.", "The defect's levels aren't settled, since at a charge of −3 a run didn't finish or didn't settle.", "The study goes on without counting those runs of the defect, so none of the numbers below is settled. That leaves no calculated state at a charge of −3, though one there may be stable. It may lie far lower, so any formation energy below may be far too high, and any charge beyond those that were calculated is a guess. As the Fermi level rises through the gap, the defect's charge goes from +2 to +1, then −2, then −4. (+2/+1) lies 0.93 eV above the valence-band top and 5.82 eV below the conduction-band bottom. (+1/−2) lies 1.43 eV above the valence-band top and 5.31 eV below the conduction-band bottom. It takes more than one electron at once (negative U), and there the charge 0 lies 0.19 eV higher and −1 lies 0.55 eV higher. (−2/−4) isn't settled: at a charge of −3, a state that holds its hole may be missing. Whatever that state's energy, the charges −2 and −4 cross 2.89 eV above the valence-band top and 3.85 eV below the conduction-band bottom. The charge of −2 may not be stable at all, since the state at a charge of −3 may lie lower.", "At a charge of −4, its 6 nearest O (at first 1.71 to 1.88 Å away) move about 0.25 Å outwards. At a charge of −2, with two unpaired electrons and 71% of the atoms' spin on two O, its 6 nearest O (at first 1.71 to 1.88 Å away) move by 0.2 to 0.4 Å outwards. At a charge of +1, with one unpaired electron and 89% of the atoms' spin on two O, one O atom nearby moves 1.7 Å, into the empty site, and then has 2 O at 1.43 to 1.54 Å. At a charge of +2, one O atom nearby moves 1.6 Å, into the empty site, and then has 2 O at 1.42 to 1.55 Å, while one other O atom moves 1.0 Å away from the site, and 5 atoms have between them formed 3 O–O bonds of 1.42 to 1.55 Å.", "Formation energy, not settled: 0.80 eV with the Fermi level in mid-gap (3.29 eV at the valence-band top and −12.68 eV at the conduction-band bottom), under the conditions of growth that favour the defect most, with a chemical potential, counted from the element at 0 K, of −6.89 eV for Si, in equilibrium with solid Mg₁₄Si₅O₂₄, solid MgSiO₃ from the Materials Project and solid Mg₃₂Si₁₆O₆₃(O₂). Under the conditions that favour it least, it costs 4.26 eV more. Where the energy is below zero, the defect would form until it had moved the Fermi level. These energies put the crystal 180 meV per atom above its competing phases of other formulas, so it is taken as level with them, which narrows the chemical potentials' range or fixes them.", "At a charge of +1 the defect can capture an electron from the conduction-band bottom, which frees 5.12 eV. Its luminescence isn't settled, since its levels aren't, so these numbers are only for information. The atoms then move, by 3.1 amu^½ Å in mass-weighted distance, and give 3.20 eV to phonons, so the emission peaks at 1.92 eV. Of that relaxation, 0.49 eV is the correction for the cell's size, mostly for the ions' polarisation beyond it. The motion and its forces are only those within the cell. By the forces that set off that motion, the phonons' mean energy is 80 meV, and so the Huang–Rhys factor is 40. That makes the band 1.19 eV wide at half its height in the cold, and 1.25 eV at 300 K. The two states' parabolas cross 0.29 eV up, which is the classical barrier to capture without light. Any error in HSE06's gap passes into these energies. This capture is at the level (+1/0), 1.63 eV above the valence-band top and 5.12 eV below the conduction-band bottom. That isn't among the levels above, since the state at a charge of 0 misses being stable by 0.19 eV where it comes nearest. In that state, with two unpaired electrons and 62% of the atoms' spin on two O, one O atom nearby moves 1.3 Å towards the site, and then has 1 O at 1.39 Å.", "At a charge of 0 and −3 at least one starting structure didn't settle, or rearranged the whole cell, and is left out. At a charge of −2 or above, the vacancy's holes can bond the anions around it in many ways. So further starting structures brought those anions together, or moved one towards the empty site. The most promising new structures, if any, were also relaxed in r²SCAN, and count where it finds them clearly lower. A still lower one isn't ruled out. Not every starting structure settled in the search for a distortion that traps a hole at a charge of −4, so a lower state at a charge of −3 may have been missed.", "These further numbers aren't settled. At a charge of −3 the search for a trapped hole found one that is bound by 3.93 eV, but without the hole that structure relaxes in PBEsol to 0.31 eV below the counted one at −4. The distortion that traps the hole costs 1.28 eV, so that its light would peak at 1.54 eV. With a calculated band mass of 1.4 free-electron masses, a hydrogen-like model would bind the hole at a charge of −3 by roughly 1.4 eV, though it doesn't hold for so tight an orbit.", "The remaining notes are on the crystal's structure and ground state.", "The crystal lies 208 meV per atom above another structure of this formula, a measured one (COD 9014297) in space group Pnma."], "on_the_method": {"known_error": "This sort of defect wasn't checked systematically, but donors' levels deeper than 0.1 eV were 0.4 eV from measured ones on average, and anion vacancies' 0.6 eV; formation energies were 0.5 eV off for Schottky and Frenkel pairs, nearly all in halides, and a like calculation of neutral oxygen vacancies was 0.8 eV off."}}, "run_times": {"this_property": ["Our DFT code, r²SCAN single point (14 atoms, 80 k-points): 11 s on 4 vCPUs (AMD EPYC).", "Our DFT code, HSE06 single point with band energies (14 atoms, 40 k-points, bands at 1 k-point): 22 s on 16 vCPUs (AMD EPYC).", "Our DFT code, r²SCAN single point with band energies (14 atoms, 225 k-points, bands at 4 k-points): 17 s on 4 vCPUs (AMD EPYC).", "Our DFT code, r²SCAN DFPT Γ-point phonons, permittivity and Born charges with their ground state (14 atoms, 80 k-points, further k-points of its own for the field's response): 29 s on 16 vCPUs (AMD EPYC).", "pydefect, finite-size charge corrections, 79 runs: 2 to 4 s each on 4 vCPUs, summing to 3.1 min.", "Its runs, timed or not, include those on the perfect crystal, and any on an element, but not those behind its hull of competing phases."]}}